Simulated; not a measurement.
{"formula": "NH4GdP4O12", "space_group": "C2/c", "property": "infrared spectrum", "method": {"name": "r²SCAN, from the harmonic vibrations at Γ and the Born charges, with those charges from Berry phases, and with the electronic permittivity in HSE06", "program": "dft", "known_error": "In our tests of r²SCAN on 200 measured infrared and Raman lines of 41 crystals, half of the frequencies were within 1.6% and nine in ten within 7%, soft ones worst, but no intensity was compared with a measurement; none of those tests was on a magnet."}, "notes": ["In our tests HSE06's electronic permittivity was 5% below the measured one in MnO, and 7 to 25% below PBEsol+U's in four oxides.", "By symmetry, the optical modes are 32Ag + 34Bg, seen in Raman spectra alone; and 31Au + 32Bu, seen in infrared spectra alone.", "Only a few kinds of bond are examined in naming a mode's motion, so it may also stretch others.", "The lines are at their harmonic, transverse frequencies. Stability away from Γ wasn't calculated. Intensities are areas, averaged over directions and for a mole of the formula as it's written. A relative one has the largest as 100, and is null where symmetry forbids the line. Brackets give the direction of the field that is absorbed. Only the main shares of the kinetic energy are given.", "Harmonic stretches of bonds to H lie several per cent above the real ones.", "The remaining notes are on the crystal's structure and ground state.", "The gap in r²SCAN is typically 20 to 30% too narrow, by our tests.", "r²SCAN can choose the wrong magnetic order, or give one to a crystal that really has none."], "caution": "Some of these results are doubtful; see the notes after them.", "structure": {"cell": {"a": 7.851, "b": 12.494, "c": 10.505, "beta": 110.31}, "sites": [["N", "4e", 0, 0.1804, 0.25], ["H", "8f", 0.0574, 0.1306, 0.3321], ["H", "8f", 0.0985, 0.2271, 0.2344], ["Gd", "4e", 0, 0.8801, 0.25], ["P", "8f", 0.0403, 0.3297, 0.9974], ["P", "8f", 0.2172, 0.4784, 0.437], ["O", "8f", 0.0559, 0.2441, 0.5998], ["O", "8f", 0.0689, 0.4281, 0.9104], ["O", "8f", 0.1001, 0.3737, 0.4347], ["O", "8f", 0.1453, 0.0079, 0.424], ["O", "8f", 0.2087, 0.3021, 0.1128], ["O", "8f", 0.2238, 0.0283, 0.682]], "relaxed_in": "r²SCAN", "starting_structure": "a measured one from the Crystallography Open Database"}, "values": {"infrared_active_lines": 63, "strongest_line_cm-1": 997, "its_intensity_km_per_mol": 2666, "total_intensity_km_per_mol": 17681, "highest_polar_longitudinal_frequency_cm-1": 3381, "lines": [{"frequency_cm-1": 73, "symmetry": "Bg", "relative_intensity": null, "raman_active": true, "kinetic_energy": "O 65%, Gd 22%"}, {"frequency_cm-1": 79, "symmetry": "Bu (⊥ b)", "relative_intensity": 0, "raman_active": false, "kinetic_energy": "O 59%, P 31%", "motion": "shifts P₄O₁₂ groups"}, {"frequency_cm-1": 90, "symmetry": "Au (∥ b)", "relative_intensity": 0, "raman_active": false, "kinetic_energy": "O 62%, P 34%", "motion": "shifts P₄O₁₂ groups"}, {"frequency_cm-1": 94, "symmetry": "Ag", "relative_intensity": null, "raman_active": true, "kinetic_energy": "O 82%, P 16%"}, {"frequency_cm-1": 104, "symmetry": "Ag", "relative_intensity": null, "raman_active": true, "kinetic_energy": "Gd 40%, O 37%"}, {"frequency_cm-1": 115, "symmetry": "Ag", "relative_intensity": null, "raman_active": true, "kinetic_energy": "O 47%, Gd 41%"}, {"frequency_cm-1": 115, "symmetry": "Bg", "relative_intensity": null, "raman_active": true, "kinetic_energy": "Gd 56%, N 19%"}, {"frequency_cm-1": 119, "symmetry": "Bg", "relative_intensity": null, "raman_active": true, "kinetic_energy": "O 45%, Gd 20%, N 16%"}, {"frequency_cm-1": 129, "symmetry": "Bg", "relative_intensity": null, "raman_active": true, "kinetic_energy": "O 59%, Gd 30%", "motion": "bends P₄O₁₂ groups"}, {"frequency_cm-1": 136, "symmetry": "Au (∥ b)", "relative_intensity": 2, "raman_active": false, "kinetic_energy": "O 52%, Gd 32%, P 16%"}, {"frequency_cm-1": 137, "symmetry": "Bg", "relative_intensity": null, "raman_active": true, "kinetic_energy": "N 46%, O 24%", "motion": "shifts NH₄ groups"}, {"frequency_cm-1": 139, "symmetry": "Ag", "relative_intensity": null, "raman_active": true, "kinetic_energy": "O 83%, P 16%"}, {"frequency_cm-1": 145, "symmetry": "Bu (⊥ b)", "relative_intensity": 2, "raman_active": false, "kinetic_energy": "Gd 51%, O 19%, N 17%"}, {"frequency_cm-1": 148, "symmetry": "Bu (⊥ b)", "relative_intensity": 2, "raman_active": false, "kinetic_energy": "N 59%, O 19%, H 17%", "motion": "shifts NH₄ groups"}, {"frequency_cm-1": 150, "symmetry": "Au (∥ b)", "relative_intensity": 0, "raman_active": false, "kinetic_energy": "O 66%, P 27%", "motion": "shifts P₄O₁₂ groups"}, {"frequency_cm-1": 151, "symmetry": "Bg", "relative_intensity": null, "raman_active": true, "kinetic_energy": "O 57%, Gd 25%"}, {"frequency_cm-1": 158, "symmetry": "Bu (⊥ b)", "relative_intensity": 4, "raman_active": false, "kinetic_energy": "O 75%", "motion": "bends P₄O₁₂ groups"}, {"frequency_cm-1": 163, "symmetry": "Ag", "relative_intensity": null, "raman_active": true, "kinetic_energy": "O 70%, P 22%"}, {"frequency_cm-1": 165, "symmetry": "Bu (⊥ b)", "relative_intensity": 3, "raman_active": false, "kinetic_energy": "O 59%, Gd 23%"}, {"frequency_cm-1": 166, "symmetry": "Bg", "relative_intensity": null, "raman_active": true, "kinetic_energy": "O 68%, P 19%"}, {"frequency_cm-1": 168, "symmetry": "Au (∥ b)", "relative_intensity": 5, "raman_active": false, "kinetic_energy": "O 60%, Gd 23%"}, {"frequency_cm-1": 169, "symmetry": "Bu (⊥ b)", "relative_intensity": 5, "raman_active": false, "kinetic_energy": "O 49%, Gd 36%"}, {"frequency_cm-1": 176, "symmetry": "Ag", "relative_intensity": null, "raman_active": true, "kinetic_energy": "O 76%, P 17%"}, {"frequency_cm-1": 180, "symmetry": "Au (∥ b)", "relative_intensity": 0, "raman_active": false, "kinetic_energy": "O 64%"}, {"frequency_cm-1": 185, "symmetry": "Bg", "relative_intensity": null, "raman_active": true, "kinetic_energy": "O 58%, P 17%, Gd 16%", "motion": "turns P₄O₁₂ groups"}, {"frequency_cm-1": 213, "symmetry": "Bu (⊥ b)", "relative_intensity": 9, "raman_active": false, "kinetic_energy": "O 62%, N 20%", "motion": "bends P₄O₁₂ groups"}, {"frequency_cm-1": 218, "symmetry": "Bg", "relative_intensity": null, "raman_active": true, "kinetic_energy": "O 83%", "motion": "bends P₄O₁₂ groups"}, {"frequency_cm-1": 218, "symmetry": "Ag", "relative_intensity": null, "raman_active": true, "kinetic_energy": "O 37%, N 36%, P 17%"}, {"frequency_cm-1": 228, "symmetry": "Bu (⊥ b)", "relative_intensity": 4, "raman_active": false, "kinetic_energy": "O 50%, N 31%"}, {"frequency_cm-1": 233, "symmetry": "Au (∥ b)", "relative_intensity": 1, "raman_active": false, "kinetic_energy": "O 86%", "motion": "bends P₄O₁₂ groups"}, {"frequency_cm-1": 236, "symmetry": "Ag", "relative_intensity": null, "raman_active": true, "kinetic_energy": "O 86%", "motion": "bends P₄O₁₂ groups"}, {"frequency_cm-1": 243, "symmetry": "Au (∥ b)", "relative_intensity": 2, "raman_active": false, "kinetic_energy": "O 51%, N 35%"}, {"frequency_cm-1": 248, "symmetry": "Bg", "relative_intensity": null, "raman_active": true, "kinetic_energy": "O 46%, N 24%, P 22%"}, {"frequency_cm-1": 251, "symmetry": "Bg", "relative_intensity": null, "raman_active": true, "kinetic_energy": "O 46%, N 24%", "motion": "bends P₄O₁₂ groups"}, {"frequency_cm-1": 253, "symmetry": "Ag", "relative_intensity": null, "raman_active": true, "kinetic_energy": "O 49%, N 25%", "motion": "bends P₄O₁₂ groups"}, {"frequency_cm-1": 260, "symmetry": "Bu (⊥ b)", "relative_intensity": 0, "raman_active": false, "kinetic_energy": "O 95%", "motion": "bends P₄O₁₂ groups"}, {"frequency_cm-1": 270, "symmetry": "Au (∥ b)", "relative_intensity": 0, "raman_active": false, "kinetic_energy": "O 85%", "motion": "bends P₄O₁₂ groups"}, {"frequency_cm-1": 307, "symmetry": "Bu (⊥ b)", "relative_intensity": 0, "raman_active": false, "kinetic_energy": "O 82%", "motion": "bends P₄O₁₂ groups"}, {"frequency_cm-1": 311, "symmetry": "Bu (⊥ b)", "relative_intensity": 0, "raman_active": false, "kinetic_energy": "O 92%", "motion": "bends P₄O₁₂ groups"}, {"frequency_cm-1": 311, "symmetry": "Au (∥ b)", "relative_intensity": 0, "raman_active": false, "kinetic_energy": "O 92%", "motion": "bends P₄O₁₂ groups"}, {"frequency_cm-1": 318, "symmetry": "Au (∥ b)", "relative_intensity": 2, "raman_active": false, "kinetic_energy": "O 82%", "motion": "bends P₄O₁₂ groups"}, {"frequency_cm-1": 319, "symmetry": "Ag", "relative_intensity": null, "raman_active": true, "kinetic_energy": "O 61%, H 29%", "motion": "bends P₄O₁₂ groups"}, {"frequency_cm-1": 323, "symmetry": "Bg", "relative_intensity": null, "raman_active": true, "kinetic_energy": "O 85%", "motion": "bends P₄O₁₂ groups"}, {"frequency_cm-1": 337, "symmetry": "Bg", "relative_intensity": null, "raman_active": true, "kinetic_energy": "O 85%", "motion": "bends P₄O₁₂ groups"}, {"frequency_cm-1": 338, "symmetry": "Bu (⊥ b)", "relative_intensity": 4, "raman_active": false, "kinetic_energy": "O 88%", "motion": "bends P₄O₁₂ groups"}, {"frequency_cm-1": 339, "symmetry": "Au (∥ b)", "relative_intensity": 0, "raman_active": false, "kinetic_energy": "O 62%, H 32%", "motion": "bends P₄O₁₂ groups"}, {"frequency_cm-1": 343, "symmetry": "Ag", "relative_intensity": null, "raman_active": true, "kinetic_energy": "O 79%", "motion": "bends P₄O₁₂ groups"}, {"frequency_cm-1": 349, "symmetry": "Ag", "relative_intensity": null, "raman_active": true, "kinetic_energy": "O 57%, H 27%, P 15%", "motion": "bends P₄O₁₂ groups"}, {"frequency_cm-1": 357, "symmetry": "Bg", "relative_intensity": null, "raman_active": true, "kinetic_energy": "O 83%", "motion": "bends P₄O₁₂ groups"}, {"frequency_cm-1": 361, "symmetry": "Bg", "relative_intensity": null, "raman_active": true, "kinetic_energy": "H 89%", "motion": "turns NH₄ groups"}, {"frequency_cm-1": 365, "symmetry": "Bu (⊥ b)", "relative_intensity": 1, "raman_active": false, "kinetic_energy": "H 84%", "motion": "turns NH₄ groups"}, {"frequency_cm-1": 370, "symmetry": "Au (∥ b)", "relative_intensity": 1, "raman_active": false, "kinetic_energy": "H 55%, O 43%", "motion": "turns NH₄ groups"}, {"frequency_cm-1": 380, "symmetry": "Ag", "relative_intensity": null, "raman_active": true, "kinetic_energy": "O 63%, H 28%", "motion": "bends P₄O₁₂ groups"}, {"frequency_cm-1": 386, "symmetry": "Bu (⊥ b)", "relative_intensity": 0, "raman_active": false, "kinetic_energy": "O 89%", "motion": "bends P₄O₁₂ groups"}, {"frequency_cm-1": 391, "symmetry": "Au (∥ b)", "relative_intensity": 2, "raman_active": false, "kinetic_energy": "O 88%", "motion": "bends P₄O₁₂ groups"}, {"frequency_cm-1": 401, "symmetry": "Bg", "relative_intensity": null, "raman_active": true, "kinetic_energy": "O 74%, P 23%", "motion": "bends P₄O₁₂ groups"}, {"frequency_cm-1": 402, "symmetry": "Ag", "relative_intensity": null, "raman_active": true, "kinetic_energy": "O 75%, P 21%", "motion": "bends P₄O₁₂ groups"}, {"frequency_cm-1": 438, "symmetry": "Bu (⊥ b)", "relative_intensity": 2, "raman_active": false, "kinetic_energy": "H 71%, O 20%", "motion": "turns NH₄ groups"}, {"frequency_cm-1": 439, "symmetry": "Bg", "relative_intensity": null, "raman_active": true, "kinetic_energy": "H 60%, O 25%", "motion": "turns NH₄ groups"}, {"frequency_cm-1": 459, "symmetry": "Bg", "relative_intensity": null, "raman_active": true, "kinetic_energy": "O 82%, P 17%", "motion": "bends P₄O₁₂ groups"}, {"frequency_cm-1": 460, "symmetry": "Ag", "relative_intensity": null, "raman_active": true, "kinetic_energy": "O 77%, P 22%", "motion": "bends P₄O₁₂ groups"}, {"frequency_cm-1": 466, "symmetry": "Ag", "relative_intensity": null, "raman_active": true, "kinetic_energy": "O 67%, P 32%", "motion": "bends P₄O₁₂ groups"}, {"frequency_cm-1": 472, "symmetry": "Bu (⊥ b)", "relative_intensity": 13, "raman_active": false, "kinetic_energy": "O 80%, P 18%", "motion": "bends P₄O₁₂ groups"}, {"frequency_cm-1": 474, "symmetry": "Au (∥ b)", "relative_intensity": 4, "raman_active": false, "kinetic_energy": "O 75%, P 23%", "motion": "bends P₄O₁₂ groups"}, {"frequency_cm-1": 476, "symmetry": "Bg", "relative_intensity": null, "raman_active": true, "kinetic_energy": "O 44%, H 35%, P 21%", "motion": "bends P₄O₁₂ groups"}, {"frequency_cm-1": 477, "symmetry": "Au (∥ b)", "relative_intensity": 3, "raman_active": false, "kinetic_energy": "O 61%, P 38%", "motion": "bends P₄O₁₂ groups"}, {"frequency_cm-1": 479, "symmetry": "Bu (⊥ b)", "relative_intensity": 8, "raman_active": false, "kinetic_energy": "O 56%, P 30%", "motion": "bends P₄O₁₂ groups"}, {"frequency_cm-1": 491, "symmetry": "Bg", "relative_intensity": null, "raman_active": true, "kinetic_energy": "O 73%, P 26%", "motion": "bends P₄O₁₂ groups"}, {"frequency_cm-1": 496, "symmetry": "Ag", "relative_intensity": null, "raman_active": true, "kinetic_energy": "O 73%, P 23%", "motion": "bends P₄O₁₂ groups"}, {"frequency_cm-1": 498, "symmetry": "Bu (⊥ b)", "relative_intensity": 1, "raman_active": false, "kinetic_energy": "O 64%, P 26%", "motion": "bends P₄O₁₂ groups"}, {"frequency_cm-1": 499, "symmetry": "Au (∥ b)", "relative_intensity": 25, "raman_active": false, "kinetic_energy": "O 72%, P 28%", "motion": "bends P₄O₁₂ groups"}, {"frequency_cm-1": 526, "symmetry": "Bu (⊥ b)", "relative_intensity": 5, "raman_active": false, "kinetic_energy": "O 67%, P 33%", "motion": "bends P₄O₁₂ groups"}, {"frequency_cm-1": 531, "symmetry": "Au (∥ b)", "relative_intensity": 4, "raman_active": false, "kinetic_energy": "O 71%, P 28%", "motion": "bends P₄O₁₂ groups"}, {"frequency_cm-1": 537, "symmetry": "Bg", "relative_intensity": null, "raman_active": true, "kinetic_energy": "O 77%, P 21%", "motion": "bends P₄O₁₂ groups"}, {"frequency_cm-1": 538, "symmetry": "Ag", "relative_intensity": null, "raman_active": true, "kinetic_energy": "O 80%, P 19%", "motion": "bends P₄O₁₂ groups"}, {"frequency_cm-1": 574, "symmetry": "Au (∥ b)", "relative_intensity": 0, "raman_active": false, "kinetic_energy": "O 71%, P 29%", "motion": "bends P₄O₁₂ groups"}, {"frequency_cm-1": 575, "symmetry": "Bg", "relative_intensity": null, "raman_active": true, "kinetic_energy": "O 80%, P 20%", "motion": "bends P₄O₁₂ groups"}, {"frequency_cm-1": 575, "symmetry": "Bu (⊥ b)", "relative_intensity": 8, "raman_active": false, "kinetic_energy": "O 71%, P 28%", "motion": "bends P₄O₁₂ groups"}, {"frequency_cm-1": 579, "symmetry": "Ag", "relative_intensity": null, "raman_active": true, "kinetic_energy": "O 78%, P 22%", "motion": "bends P₄O₁₂ groups"}, {"frequency_cm-1": 675, "symmetry": "Bg", "relative_intensity": null, "raman_active": true, "kinetic_energy": "O 56%, P 42%", "motion": "stretches P–O symmetrically"}, {"frequency_cm-1": 677, "symmetry": "Ag", "relative_intensity": null, "raman_active": true, "kinetic_energy": "O 58%, P 41%", "motion": "stretches P–O symmetrically"}, {"frequency_cm-1": 692, "symmetry": "Bu (⊥ b)", "relative_intensity": 5, "raman_active": false, "kinetic_energy": "P 63%, O 37%", "motion": "stretches P–O"}, {"frequency_cm-1": 699, "symmetry": "Au (∥ b)", "relative_intensity": 11, "raman_active": false, "kinetic_energy": "P 61%, O 39%", "motion": "stretches P–O"}, {"frequency_cm-1": 722, "symmetry": "Bu (⊥ b)", "relative_intensity": 10, "raman_active": false, "kinetic_energy": "P 53%, O 47%", "motion": "stretches P–O"}, {"frequency_cm-1": 743, "symmetry": "Au (∥ b)", "relative_intensity": 0, "raman_active": false, "kinetic_energy": "O 53%, P 47%", "motion": "stretches P–O"}, {"frequency_cm-1": 792, "symmetry": "Bg", "relative_intensity": null, "raman_active": true, "kinetic_energy": "P 72%, O 27%", "motion": "stretches P–O"}, {"frequency_cm-1": 809, "symmetry": "Ag", "relative_intensity": null, "raman_active": true, "kinetic_energy": "P 71%, O 29%", "motion": "stretches P–O"}, {"frequency_cm-1": 918, "symmetry": "Bg", "relative_intensity": null, "raman_active": true, "kinetic_energy": "O 88%", "motion": "stretches P–O antisymmetrically"}, {"frequency_cm-1": 919, "symmetry": "Ag", "relative_intensity": null, "raman_active": true, "kinetic_energy": "O 88%", "motion": "stretches P–O antisymmetrically"}, {"frequency_cm-1": 997, "symmetry": "Au (∥ b)", "relative_intensity": 100, "raman_active": false, "kinetic_energy": "O 78%, P 22%", "motion": "stretches P–O"}, {"frequency_cm-1": 1001, "symmetry": "Bu (⊥ b)", "relative_intensity": 1, "raman_active": false, "kinetic_energy": "O 80%, P 20%", "motion": "stretches P–O"}, {"frequency_cm-1": 1010, "symmetry": "Au (∥ b)", "relative_intensity": 0, "raman_active": false, "kinetic_energy": "O 78%, P 22%", "motion": "stretches P–O"}, {"frequency_cm-1": 1017, "symmetry": "Bu (⊥ b)", "relative_intensity": 97, "raman_active": false, "kinetic_energy": "O 79%, P 21%", "motion": "stretches P–O"}, {"frequency_cm-1": 1056, "symmetry": "Bg", "relative_intensity": null, "raman_active": true, "kinetic_energy": "O 71%, P 28%", "motion": "stretches P–O"}, {"frequency_cm-1": 1066, "symmetry": "Ag", "relative_intensity": null, "raman_active": true, "kinetic_energy": "O 76%, P 24%", "motion": "stretches P–O"}, {"frequency_cm-1": 1071, "symmetry": "Bg", "relative_intensity": null, "raman_active": true, "kinetic_energy": "O 97%", "motion": "stretches P–O"}, {"frequency_cm-1": 1072, "symmetry": "Ag", "relative_intensity": null, "raman_active": true, "kinetic_energy": "O 92%", "motion": "stretches P–O symmetrically"}, {"frequency_cm-1": 1110, "symmetry": "Au (∥ b)", "relative_intensity": 1, "raman_active": false, "kinetic_energy": "O 79%, P 21%", "motion": "stretches P–O"}, {"frequency_cm-1": 1111, "symmetry": "Bu (⊥ b)", "relative_intensity": 0, "raman_active": false, "kinetic_energy": "O 79%, P 21%", "motion": "stretches P–O"}, {"frequency_cm-1": 1116, "symmetry": "Bu (⊥ b)", "relative_intensity": 17, "raman_active": false, "kinetic_energy": "O 80%, P 20%", "motion": "stretches P–O"}, {"frequency_cm-1": 1122, "symmetry": "Au (∥ b)", "relative_intensity": 4, "raman_active": false, "kinetic_energy": "O 80%, P 20%", "motion": "stretches P–O"}, {"frequency_cm-1": 1150, "symmetry": "Bg", "relative_intensity": null, "raman_active": true, "kinetic_energy": "O 69%, P 30%", "motion": "stretches P–O symmetrically"}, {"frequency_cm-1": 1174, "symmetry": "Ag", "relative_intensity": null, "raman_active": true, "kinetic_energy": "O 69%, P 31%", "motion": "stretches P–O symmetrically"}, {"frequency_cm-1": 1214, "symmetry": "Ag", "relative_intensity": null, "raman_active": true, "kinetic_energy": "O 55%, P 45%", "motion": "stretches P–O antisymmetrically"}, {"frequency_cm-1": 1220, "symmetry": "Bu (⊥ b)", "relative_intensity": 59, "raman_active": false, "kinetic_energy": "O 54%, P 45%", "motion": "stretches P–O antisymmetrically"}, {"frequency_cm-1": 1226, "symmetry": "Bg", "relative_intensity": null, "raman_active": true, "kinetic_energy": "O 55%, P 44%", "motion": "stretches P–O antisymmetrically"}, {"frequency_cm-1": 1238, "symmetry": "Au (∥ b)", "relative_intensity": 12, "raman_active": false, "kinetic_energy": "O 56%, P 44%", "motion": "stretches P–O antisymmetrically"}, {"frequency_cm-1": 1241, "symmetry": "Ag", "relative_intensity": null, "raman_active": true, "kinetic_energy": "O 56%, P 44%", "motion": "stretches P–O antisymmetrically"}, {"frequency_cm-1": 1252, "symmetry": "Bu (⊥ b)", "relative_intensity": 73, "raman_active": false, "kinetic_energy": "O 55%, P 44%", "motion": "stretches P–O antisymmetrically"}, {"frequency_cm-1": 1261, "symmetry": "Bg", "relative_intensity": null, "raman_active": true, "kinetic_energy": "O 55%, P 44%", "motion": "stretches P–O antisymmetrically"}, {"frequency_cm-1": 1343, "symmetry": "Au (∥ b)", "relative_intensity": 0, "raman_active": false, "kinetic_energy": "O 54%, P 44%", "motion": "stretches P–O antisymmetrically"}, {"frequency_cm-1": 1433, "symmetry": "Bu (⊥ b)", "relative_intensity": 7, "raman_active": false, "kinetic_energy": "H 86%", "motion": "bends NH₄ groups"}, {"frequency_cm-1": 1443, "symmetry": "Bg", "relative_intensity": null, "raman_active": true, "kinetic_energy": "H 87%", "motion": "bends NH₄ groups"}, {"frequency_cm-1": 1497, "symmetry": "Au (∥ b)", "relative_intensity": 8, "raman_active": false, "kinetic_energy": "H 86%", "motion": "bends NH₄ groups"}, {"frequency_cm-1": 1498, "symmetry": "Ag", "relative_intensity": null, "raman_active": true, "kinetic_energy": "H 87%", "motion": "bends NH₄ groups"}, {"frequency_cm-1": 1504, "symmetry": "Bg", "relative_intensity": null, "raman_active": true, "kinetic_energy": "H 87%", "motion": "bends NH₄ groups"}, {"frequency_cm-1": 1505, "symmetry": "Bu (⊥ b)", "relative_intensity": 4, "raman_active": false, "kinetic_energy": "H 87%", "motion": "bends NH₄ groups"}, {"frequency_cm-1": 1715, "symmetry": "Ag", "relative_intensity": null, "raman_active": true, "kinetic_energy": "H 100%", "motion": "bends NH₄ groups"}, {"frequency_cm-1": 1718, "symmetry": "Au (∥ b)", "relative_intensity": 2, "raman_active": false, "kinetic_energy": "H 100%", "motion": "bends NH₄ groups"}, {"frequency_cm-1": 1750, "symmetry": "Au (∥ b)", "relative_intensity": 1, "raman_active": false, "kinetic_energy": "H 100%", "motion": "bends NH₄ groups"}, {"frequency_cm-1": 1751, "symmetry": "Ag", "relative_intensity": null, "raman_active": true, "kinetic_energy": "H 100%", "motion": "bends NH₄ groups"}, {"frequency_cm-1": 3224, "symmetry": "Ag", "relative_intensity": null, "raman_active": true, "kinetic_energy": "H 98%", "motion": "stretches N–H"}, {"frequency_cm-1": 3225, "symmetry": "Bu (⊥ b)", "relative_intensity": 38, "raman_active": false, "kinetic_energy": "H 91%", "motion": "stretches N–H antisymmetrically"}, {"frequency_cm-1": 3225, "symmetry": "Au (∥ b)", "relative_intensity": 25, "raman_active": false, "kinetic_energy": "H 98%", "motion": "stretches N–H"}, {"frequency_cm-1": 3231, "symmetry": "Bg", "relative_intensity": null, "raman_active": true, "kinetic_energy": "H 91%", "motion": "stretches N–H antisymmetrically"}, {"frequency_cm-1": 3334, "symmetry": "Au (∥ b)", "relative_intensity": 28, "raman_active": false, "kinetic_energy": "H 94%", "motion": "stretches N–H"}, {"frequency_cm-1": 3335, "symmetry": "Ag", "relative_intensity": null, "raman_active": true, "kinetic_energy": "H 94%", "motion": "stretches N–H"}, {"frequency_cm-1": 3371, "symmetry": "Bu (⊥ b)", "relative_intensity": 29, "raman_active": false, "kinetic_energy": "H 91%", "motion": "stretches N–H antisymmetrically"}, {"frequency_cm-1": 3372, "symmetry": "Bg", "relative_intensity": null, "raman_active": true, "kinetic_energy": "H 91%", "motion": "stretches N–H antisymmetrically"}]}, "ground_state": {"method": "r²SCAN", "program": "dft", "energy_above_hull_meV_per_atom": 0, "magnetic_order": "ferromagnetic", "kind_of_order_is_decided_in_this_method": false}, "notes_on_the_results": {"notes": ["The second strongest line, at 1017 cm⁻¹, is 97% as strong as the strongest, so a small error could make them change places.", "The Born charges, as means over directions and each element's atoms, are −0.71 for N, 0.52 for H, 4.19 for Gd, 3.67 for P and −1.69 for O. A line's dipole needn't follow from the mean Born charges, since their principal values run from 0.27 to 1.08 for H and from −3.42 to −0.90 for O.", "The remaining notes are on the crystal's structure and ground state.", "The magnetic order is undecided, since the lowest states are too close to rank with confidence."]}, "run_times": {"this_property": ["r²SCAN finite-difference Γ-point phonons with their ground state (44 atoms, 3×3×3 k-mesh, spin-polarised): 30 min on 16 vCPUs (Intel Xeon).", "r²SCAN single point with Berry-phase polarisation, 69 runs (44 atoms, 3×3×3 k-mesh, spin-polarised): 15 to 78 s each on 16 vCPUs, summing to 48 min.", "HSE06 single point (44 atoms, 9 k-points, spin-polarised): 57 s on 16 vCPUs (Intel Xeon).", "HSE06 DFPT permittivity and Born charges with their ground state (44 atoms, 9 k-points, further k-points of its own for the field's response, spin-polarised): 9.4 min on 32 vCPUs (Intel Xeon).", "Together these used 26 vCPU-hours."]}}